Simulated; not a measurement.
{"formula": "BaNb8O14", "space_group": "Pbam", "property": "magnetic ground state among collinear orders", "method": {"name": "r²SCAN", "program": "dft", "known_error": "On insulators without a U in our tests, it told rightly whether a magnet has a net moment or is an antiferromagnet in 124 of 135, missed measured ordered moments by 0.4 μB on average, and gave an order to 9 of 22 that really have none."}, "caution": "Some of these results are doubtful; see the notes after them.", "structure": {"cell": {"a": 9.378, "b": 10.283, "c": 5.956}, "sites": [["Ba", "2a", 0, 0, 0], ["Nb", "4g", 0.119, 0.3351, 0], ["Nb", "4h", 0.1184, 0.8367, 0.5], ["Nb", "8i", 0.1238, 0.5763, 0.2311], ["O", "2b", 0, 0, 0.5], ["O", "2d", 0, 0.5, 0.5], ["O", "4g", 0.2431, 0.1553, 0], ["O", "4h", 0.2305, 0.6788, 0.5], ["O", "8i", 0.0063, 0.7534, 0.2477], ["O", "8i", 0.2435, 0.9126, 0.2508]], "relaxed_in": "r²SCAN", "starting_structure": "a calculated one from the Materials Project"}, "values": {"magnetic_order": "none", "kind_of_order_is_decided_in_this_method": true, "net_moment_μB_per_formula_unit": 0.0}, "ground_state": {"method": "r²SCAN", "program": "dft", "energy_above_hull_meV_per_atom": 0}, "notes_on_the_results": {"notes": ["No lower state came from starting with parallel or opposed spins.", "In r²SCAN, a gap as narrow as this crystal's is often half the real one, or less."]}}